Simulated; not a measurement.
{"formula": "LaPd2CuGa2", "space_group": "Cmmm", "property": "relaxed structure and formation energy", "method": {"name": "r²SCAN", "program": "dft", "known_error": "On alloys and other crystals with few anions or none in our tests, it missed measured formation enthalpies by 0.05 eV per atom and volumes by 1.5% on average. Its competing phases and elements may have used any of our builds. Put on one zero, their energies agreed within 0.13 meV per atom in nine of ten, but about one magnetic run in fifty ended in another state."}, "notes": ["A learned potential took the relaxation's first steps, and DFT finished it. No distortion of lower symmetry was looked for, except any that an order of spins or orbitals brings, so the crystal may be unstable against one.", "The hull is built from a list of measured and predicted phases of these elements, in the same method. Most of those were relaxed by a learned potential and then loosely by DFT, which in a few left the potential's cell as it was.", "In our tests the cohesive energies of 22 transition metals missed by 0.4 eV per atom on average, and a compound carries its elements' errors in proportion.", "The states at the Fermi level are averaged over about 0.1 eV.", "The formation energy is relative to double hcp La, fcc Pd (ferromagnetic in r²SCAN, unlike the real metal; the moments lower that metal by about 10 meV per Pd atom), fcc Cu and α-Ga.", "Our list of phases has no other structure of this formula, so none was compared."], "structure": {"cell": {"a": 5.696, "b": 9.396, "c": 3.984}, "sites": [["La", "2a", 0, 0, 0], ["Pd", "4f", 0.25, 0.25, 0.5], ["Cu", "2c", 0.5, 0, 0.5], ["Ga", "4i", 0, 0.3435, 0]], "relaxed_in": "r²SCAN", "before_relaxation": {"source": "a calculated one from the Open Quantum Materials Database", "space_group": "Cmmm", "cell": {"a": 5.715, "b": 9.5, "c": 4.04}, "sites": [["La", "2a", 0, 0, 0], ["Pd", "4f", 0.25, 0.25, 0.5], ["Cu", "2c", 0.5, 0, 0.5], ["Ga", "4i", 0, 0.341, 0]]}}, "values": {"formation_energy_eV_per_atom": -0.66, "energy_above_hull_meV_per_atom": 65, "cohesive_energy_eV_per_atom": 4.28, "band_gap_eV": 0.0, "states_at_fermi_level_per_eV_per_atom": 0.64, "unenhanced_sommerfeld_coefficient_mJ_per_K2_per_mol_of_atoms": 1.5, "density_g_per_cm3": 8.64, "volume_Å3_per_atom": 17.77, "magnetic_order": "none", "dimensions_of_bonding": 3, "is_polar": false, "nearest_neighbours_Å": {"Cu–Ga": 2.48, "Pd–Ga": 2.6, "La–Ga": 3.21}, "neighbours": {"La": "6 Ga (4 at 3.21 and 2 at 3.23 Å), 8 Pd at 3.39 Å, 4 Cu at 3.48 Å and 2 La at 3.98 Å", "Pd": "4 Ga at 2.60 Å, 2 Cu at 2.75 Å, 2 Pd at 2.85 Å and 4 La at 3.39 Å [icosahedron]", "Cu": "4 Ga at 2.48 Å, 4 Pd at 2.75 Å and 4 La at 3.48 Å", "Ga": "2 Cu at 2.48 Å, 4 Pd at 2.60 Å, 1 Ga at 2.94 Å and 3 La (2 at 3.21 and 1 at 3.23 Å)"}, "shortest_distances_of_other_pairs_Å": {"Cu–Cu": 3.98}, "lowest_mixture_of_other_formulas": [{"formula": "LaPd2Ga2", "space_group": "P4/nmm", "share_of_atoms": 0.833, "formation_energy_eV_per_atom": -0.87, "structure_is_from": "the Materials Project"}, {"formula": "Cu", "share_of_atoms": 0.167}], "energy_above_that_mixture_meV_per_atom": 65}, "notes_on_the_results": {"notes": ["No lower state came from starting with parallel or opposed spins."]}, "run_times": {"relaxation_and_ground_state": ["The learned potential PET-MAD, first guess at the structure, which DFT may not use (6 atoms): 8 s on 4 vCPUs (AMD EPYC).", "r²SCAN single point, 11 runs: from 6 s (6 atoms, 288 k-points, light settings) to 27 s (12 atoms, 150 k-points, spin-polarised, light settings) on 4 vCPUs (AMD EPYC), summing to 2.6 min.", "r²SCAN single point, 2 runs (12 atoms, spin-polarised, light settings): 12 s (180 k-points) and 12 s (150 k-points) on 16 vCPUs (AMD EPYC).", "r²SCAN relaxation (6 atoms, 360 k-points, 5 steps): 22 s on 4 vCPUs (AMD EPYC).", "r²SCAN relaxation (6 atoms, 864 k-points, 5 steps): 12 s on 16 vCPUs (AMD EPYC).", "r²SCAN single point with band energies (6 atoms, 420 k-points, bands at 326 k-points): 9 s on 16 vCPUs (AMD EPYC).", "Together these used 24 vCPU-minutes."]}}